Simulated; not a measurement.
{"subject": "a clean grain boundary", "material": "Rh (fcc)", "boundary": "Σ85 (760)[001] symmetric tilt boundary", "method": "Plane-wave PAW DFT in our DFT code, at 0 K, without vibrations or spin–orbit coupling. The cell is a periodic bicrystal of 142 atoms, with two equivalent boundaries about 15 Å apart. r²SCAN relaxed its atoms (to 0.01 eV/Å, from a shaken start in place of the program's test for saddles) and its third vector, with the other two held at r²SCAN's bulk lattice. The boundary's energy is the bicrystal's excess over the perfect crystal, on the same k-points in the plane. The work of separation is the energy to part one boundary into two faces in the same repeat, so it has no plastic work and no larger reconstruction. The faces are as the cut leaves them, and may keep part of the boundary. r²SCAN relaxed the faces on a coarser mesh, and their energy is on the bicrystal's. The values in PBEsol and RPBE are single points on r²SCAN's structures, scaled evenly to each method's own bulk volume. The bicrystal's mesh has 56 k-points, a Gaussian smearing of 0.15 eV is extrapolated to none, and the smooth cutoff's middle is 450 eV in r²SCAN, 450 eV in PBEsol and 450 eV in RPBE. The search for lower electronic states was on for these energies.", "search": "Potentials only proposed the structures. 10,594 trials, many with annealing, varied the grains' slide and the boundary's number of atoms, in one coincidence cell alone. Most ran on the learned potential NEP89, and the learned potential PET-MAD ranked the best. The first two searches, which were independent, ended on the same energy. r²SCAN relaxed 4 candidates, and this is the lowest that ended soundly, or the simplest within 0.003 J/m² plus 0.7% of it. The cut is the weakest that the potential found among 103 flat and wavy ones, with the two weakest compared in r²SCAN.", "lab_check": "This sort missed its lab check, of clean boundaries in metals. The median of three of our higher-energy boundaries stood for a polycrystal. The energies were measured hot, and ours are at 0 K. Works of separation are unchecked.", "our_tests": "These are of samples from all our crystals. Of 62 boundaries searched again, about three times as long and from other seeds, 4 fell by 3 to 5% in energy and no other by over 1%. In 30, grains 1.7 times as thick changed the energy by 1.3% on average (at most 6.5%), and the excess volume by 0.03 Å (10% of its mean). Relaxing 13 again, with no symmetry and the program's own tolerances and test for saddles, left 12 within 0.5%, while one grain of the other transformed. On six, VASP's r²SCAN was within 3% of our DFT code's in the work of separation, and in the energy within 4%, or 0.003 J/m² for a twin of 0.02.", "doubts": ["Some of these results are doubtful; see the notes after them."], "geometry": {"relation": "The upper grain is the lower one turned by 180° about the boundary's normal.", "disorientation_deg": 8.8, "lower_grain's_directions": {"x": "[001]", "y": "[6-70]"}, "r²SCAN_lattice_constants_A": [3.801, 3.801, 3.801], "in_series": ["symmetric tilt about [001], at 81.2° (the tilt angle, which is 0° on (100))"]}, "boundary_energy_J_m2": {"r²SCAN": 1.078, "PBEsol": 1.16, "RPBE": 0.962}, "work_of_separation_J_m2": {"r²SCAN": 4.38, "PBEsol": 4.84, "RPBE": 3.53}, "agreement": "The methods agree on the sign of the boundary's energy, and span 18% of r²SCAN's value. The methods agree on the sign of the work of separation, and span 30% of r²SCAN's value.", "r²SCAN_plain_faces": {"about": "r²SCAN relaxed the perfect crystal's slab, 14 Å thick or more and in its smallest repeat, at the flat cut on this plane that the potential found weakest. Where the grains' planes differ, it's the mean of their two slabs. The work to those faces is the work of that cleaving less the boundary's energy.", "work_of_cleaving_the_perfect_crystal_J_m2": 5.36, "work_of_separation_to_those_faces_J_m2": 4.29}, "r²SCAN_form": {"about": "A bond joins atoms within 3.24 Å. An atom is disturbed if its nearest shells, of twelve or more atoms, lie, as a root mean square, over a tenth of the shortest bond from their places in either grain. A hole's radius is the distance from its middle to the nearest nucleus. Counts are for one boundary.", "excess_volume_A3_per_A2": 0.15, "repeat_in_coincidence_cells": 1, "repeat's_area_A2": 66.6, "the_boundary's_plane_is": "a mirror", "disturbed_atoms_per_nm2": 9.0, "net_bonds_missing_per_nm2": 4.5, "bonds_cut_in_separation_per_nm2": 55.6, "shortest_distances_A": {"bicrystal": {"Rh–Rh": 2.42}, "bulk": {"Rh–Rh": 2.69}}, "roomiest_hole's_radius_A": {"bicrystal": 2.09, "bulk": 1.9}}, "r²SCAN_sites": {"about": "The 12 most disturbed of the boundary's unlike sites, and then the bulk's.", "columns": ["element", "height_over_the_boundary_A", "in_each_repeat", "bonds", "shortest_bond_A", "mean_bond_A", "voronoi_volume_A3", "bader_charge_e"], "rows": [["Rh", 1.21, 2, 10, 2.42, 2.59, 13.3, -0.02], ["Rh", 0.0, 1, 13, 2.81, 2.89, 16.8, 0.01], ["Rh", 1.9, 2, 11, 2.54, 2.74, 15.1, 0.0], ["Rh", 0.0, 1, 11, 2.56, 2.62, 13.5, 0.01], ["Rh", 3.71, 2, 12, 2.52, 2.69, 13.6, -0.01], ["Rh", 3.09, 2, 12, 2.63, 2.74, 14.4, 0.0], ["Rh", 0.0, 1, 12, 2.73, 2.75, 14.7, -0.01], ["Rh", 1.44, 2, 12, 2.59, 2.77, 15.0, -0.01], ["Rh", 4.69, 2, 12, 2.59, 2.7, 13.9, 0.0], ["Rh", 0.0, 1, 12, 2.69, 2.71, 14.0, 0.0], ["Rh", 0.0, 1, 12, 2.66, 2.67, 13.4, 0.02], ["Rh", 0.0, 1, 12, 2.66, 2.69, 13.7, 0.0], ["Rh", "bulk", null, 12, 2.69, 2.69, 13.7, 0.0]]}, "r²SCAN_other_forms": [{"repeat_in_coincidence_cells": 1, "boundary_energy_J_m2": 1.111, "excess_volume_A3_per_A2": 0.19}, {"repeat_in_coincidence_cells": 1, "boundary_energy_J_m2": 1.185, "excess_volume_A3_per_A2": 0.23}], "r²SCAN_structure": {"about": "The relaxed bicrystal, in Cartesian Å. One boundary lies at z = 14.79, and the other at about 0.", "cell": [[3.801, 0.0, 0.0], [1.9, 17.52, 0.0], [0.0, 0.0, 29.57]], "atoms": ["Rh 2.85 8.08 0.00", "Rh 2.85 5.22 0.00", "Rh 2.85 2.47 0.00", "Rh 4.75 17.27 0.00", "Rh 4.75 11.95 0.00", "Rh 4.75 14.60 0.00", "Rh 2.85 10.62 1.21", "Rh 2.85 13.25 1.31", "Rh 2.85 15.91 1.34", "Rh 0.95 1.08 1.34", "Rh 0.95 3.80 1.36", "Rh 0.95 6.54 1.44", "Rh 4.75 9.09 1.90", "Rh 4.75 11.82 2.56", "Rh 4.75 14.52 2.66", "Rh 4.75 17.19 2.69", "Rh 2.85 2.37 2.70", "Rh 2.85 5.07 2.77", "Rh 2.85 7.72 3.09", "Rh 2.85 10.38 3.71", "Rh 2.85 13.07 3.93", "Rh 2.85 15.76 4.01", "Rh 0.95 0.93 4.04", "Rh 0.95 3.63 4.09", "Rh 0.95 6.29 4.28", "Rh 4.75 8.93 4.69", "Rh 4.75 11.62 5.15", "Rh 4.75 14.33 5.31", "Rh 4.75 17.01 5.37", "Rh 2.85 2.18 5.41", "Rh 2.85 4.85 5.53", "Rh 2.85 7.51 5.80", "Rh 2.85 10.19 6.32", "Rh 2.85 12.87 6.57", "Rh 2.85 15.56 6.69", "Rh 0.95 0.73 6.73", "Rh 0.95 3.41 6.80", "Rh 0.95 6.08 6.99", "Rh 0.95 8.76 7.39", "Rh 4.75 11.44 7.80", "Rh 4.75 14.11 7.99", "Rh 4.75 16.79 8.05", "Rh 2.85 1.96 8.10", "Rh 2.85 4.65 8.22", "Rh 2.85 7.33 8.46", "Rh 2.85 10.01 8.98", "Rh 2.85 12.67 9.26", "Rh 2.85 15.34 9.38", "Rh 0.95 0.51 9.42", "Rh 0.95 3.19 9.47", "Rh 0.95 5.90 9.64", "Rh 0.95 8.59 10.09", "Rh 4.75 11.23 10.51", "Rh 4.75 13.89 10.70", "Rh 4.75 16.59 10.75", "Rh 2.85 1.76 10.77", "Rh 2.85 4.45 10.86", "Rh 2.85 7.14 11.07", "Rh 2.85 9.80 11.70", "Rh 2.85 12.44 12.01", "Rh 2.85 15.15 12.09", "Rh 0.95 0.33 12.10", "Rh 0.95 3.00 12.13", "Rh 0.95 5.70 12.23", "Rh 0.95 8.43 12.89", "Rh 4.75 10.98 13.35", "Rh 4.75 13.72 13.42", "Rh 4.75 16.44 13.44", "Rh 2.85 1.61 13.45", "Rh 2.85 4.27 13.47", "Rh 2.85 6.90 13.58", "Rh 2.85 9.44 14.79", "Rh 2.85 12.30 14.79", "Rh 2.85 15.05 14.79", "Rh 0.95 0.25 14.79", "Rh 0.95 5.57 14.79", "Rh 0.95 2.92 14.79", "Rh 2.85 6.90 15.99", "Rh 2.85 4.27 16.10", "Rh 2.85 1.61 16.12", "Rh 4.75 16.44 16.13", "Rh 4.75 13.72 16.15", "Rh 4.75 10.98 16.22", "Rh 0.95 8.43 16.68", "Rh 0.95 5.70 17.34", "Rh 0.95 3.00 17.45", "Rh 0.95 0.33 17.47", "Rh 2.85 15.15 17.49", "Rh 2.85 12.44 17.56", "Rh 2.85 9.80 17.87", "Rh 2.85 7.14 18.50", "Rh 2.85 4.45 18.71", "Rh 2.85 1.76 18.80", "Rh 4.75 16.59 18.82", "Rh 4.75 13.89 18.87", "Rh 4.75 11.23 19.06", "Rh 0.95 8.59 19.48", "Rh 0.95 5.90 19.93", "Rh 0.95 3.19 20.10", "Rh 0.95 0.51 20.15", "Rh 2.85 15.34 20.19", "Rh 2.85 12.67 20.31", "Rh 2.85 10.01 20.59", "Rh 2.85 7.33 21.11", "Rh 2.85 4.65 21.35", "Rh 2.85 1.96 21.47", "Rh 4.75 16.79 21.52", "Rh 4.75 14.11 21.59", "Rh 4.75 11.44 21.77", "Rh 0.95 8.76 22.18", "Rh 0.95 6.08 22.58", "Rh 0.95 3.41 22.77", "Rh 0.95 0.73 22.84", "Rh 2.85 15.56 22.88", "Rh 2.85 12.87 23.00", "Rh 2.85 10.19 23.25", "Rh 2.85 7.51 23.77", "Rh 2.85 4.85 24.04", "Rh 2.85 2.18 24.16", "Rh 4.75 17.01 24.20", "Rh 4.75 14.33 24.26", "Rh 4.75 11.62 24.42", "Rh 4.75 8.93 24.88", "Rh 0.95 6.29 25.29", "Rh 0.95 3.63 25.48", "Rh 0.95 0.93 25.53", "Rh 2.85 15.76 25.56", "Rh 2.85 13.07 25.64", "Rh 2.85 10.38 25.86", "Rh 2.85 7.72 26.48", "Rh 2.85 5.07 26.80", "Rh 2.85 2.37 26.87", "Rh 4.75 17.19 26.88", "Rh 4.75 14.52 26.91", "Rh 4.75 11.82 27.01", "Rh 4.75 9.09 27.67", "Rh 0.95 6.54 28.14", "Rh 0.95 3.80 28.21", "Rh 0.95 1.08 28.23", "Rh 2.85 15.91 28.23", "Rh 2.85 13.25 28.26", "Rh 2.85 10.62 28.36"]}, "notes_on_the_results": {"doubts": ["Few or none of the search's random starts led straight to this form, so a lower one may well exist.", "The grains are distorted even in their middles (an atom's neighbours lie up to 0.15 Å from their places), so the two boundaries interact. ", "Its other forms may differ from it only in their grains' thickness.", "In r²SCAN the cleaved cell is spin-polarised."]}, "run_times": ["search for the boundary's low forms, on the learned potential NEP89 (in LAMMPS) and the learned potential PET-MAD, 4 runs: 1,390 to 1,899 s each on 16 vCPUs (AMD EPYC, Intel Xeon).", "r²SCAN relaxation of the bulk, in our DFT code (1 atoms): 15 s on 16 vCPUs (AMD EPYC).", "r²SCAN relaxation of one form of the boundary, with single points of it and of the perfect crystal, in our DFT code, 4 runs (138 to 144 atoms): 370 to 683 s each on 32 vCPUs (AMD EPYC, Intel Xeon).", "r²SCAN single points of the bicrystal and the perfect crystal, in our DFT code (142 atoms): 2,863 s on 32 vCPUs (AMD EPYC).", "search for the weakest cut, on the learned potential PET-MAD (142 atoms): 83 s on 16 vCPUs (Intel Xeon).", "r²SCAN relaxation and single point of the cleaved cell, in our DFT code, 2 runs (142 atoms): 22,334 to 25,613 s each on 32 vCPUs (AMD EPYC).", "PBEsol relaxation of the bulk, in our DFT code (1 atoms): 12 s on 16 vCPUs (AMD EPYC).", "PBEsol single points of the bicrystal and the perfect crystal, in our DFT code (72 atoms): 66 s on one H100.", "PBEsol single point of the cleaved cell, in our DFT code (142 atoms): 81 s on one H100.", "RPBE relaxation of the bulk, in our DFT code (1 atoms): 13 s on 16 vCPUs (AMD EPYC).", "RPBE single points of the bicrystal and the perfect crystal, in our DFT code (142 atoms): 83 s on one H100.", "RPBE single point of the cleaved cell, in our DFT code (142 atoms): 102 s on one H100.", "r²SCAN single points of the bicrystal and the perfect crystal, in our DFT code, 2 runs (138 to 140 atoms): 148 to 155 s each on one H100.", "search for the perfect crystal's weakest flat cut, on the learned potential PET-MAD (68 atoms): 30 s on 8 vCPUs (Intel Xeon).", "r²SCAN relaxation and single point of the cleaved cell, in our DFT code (68 atoms): 244 s on one H100."]}